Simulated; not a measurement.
{"formula": "TbMn2Ge2", "space_group": "I4/mmm", "property": "plasma frequency and Fermi velocity", "method": {"name": "r²SCAN", "program": "Our DFT code and BoltzTraP2 26.3.1", "known_error": "In our tests on 28 metals, its plasma frequencies missed the measured ones by 13% in the median and were mostly too high, most of all in the magnets Fe and FeSn, at 1.7 and 2.6 times the measured."}, "notes": ["BoltzTraP2 interpolated the bands from 1020 irreducible k-points. The sums over the Fermi surface are at 300 K, without spin–orbit coupling. The plasma frequency is Drude's, unscreened. All electrons are taken to have one mean free path λ, which isn't calculated. Correlations that make electrons heavier are left out.", "These are the figures of the magnetic order that is given, and can change much with that order.", "The remaining notes are on the crystal's structure and ground state.", "Tb is calculated as trivalent, with its 4f electrons held in the core, so their moment and levels are left out. Its PAW file is pslibrary's, regenerated with an added f projector that was set by agreement with VASP.", "r²SCAN can give a metal moments that are too large, or that the real one lacks, and can choose the wrong order.", "r²SCAN's large moments on Mn made several metals' volumes over 5% too large in our tests."], "caution": "The crystal's structure or ground state is in some doubt; see the notes after the results.", "values": {"plasma_frequency_eV": 1.74, "rms_fermi_velocity_1e5_m_per_s": 1.96, "resistivity_times_mean_free_path_1e-16_ohm_m2": 36.8, "lowest_plasma_frequency_eV": 1.59, "highest_plasma_frequency_eV": 2.0, "resistivity_times_mean_free_path_along_best_axis_1e-16_ohm_m2": 33.9, "resistivity_times_mean_free_path_along_worst_axis_1e-16_ohm_m2": 38.4}, "structure": {"cell": {"a": 4.081, "c": 10.872}, "sites": [["Tb", "2a", 0, 0, 0], ["Mn", "4d", 0, 0.5, 0.25], ["Ge", "4e", 0, 0, 0.3843]], "relaxed_in": "r²SCAN", "starting_structure": "a calculated one from the Materials Project"}, "ground_state": {"method": "r²SCAN", "program": "our DFT code", "energy_above_hull_meV_per_atom": 0, "magnetic_order_without_4f_moments": "antiferromagnetic"}, "notes_on_the_results": {"notes": ["The plasma frequency is 1.59 eV in the ab plane and 2.00 along c, with a root mean square of 1.74. On their own k-mesh, these sums have 0.55 states per eV and atom at the Fermi level.", "The resistivity times λ is 38.4 × 10⁻¹⁶ Ω m² in the ab plane and 33.9 along c, with a harmonic mean of 36.8.", "The remaining notes are on the crystal's structure and ground state.", "In its magnetic order, a distortion shifts atoms by up to 0.03 Å, which is averaged out in the structure that is given."]}, "run_times": {"this_property": ["Our DFT code, r²SCAN single point with band energies, 11 runs (20 atoms, 288 k-points, spin-polarised): from 42 s (bands at 40 k-points) to 2.4 min (bands at 320 k-points) on 16 vCPUs (AMD EPYC), summing to 18 min.", "BoltzTraP2, band interpolation and Boltzmann transport, 5 runs (20 atoms, 26 bands): from 5 s (77 irreducible k-points) to 17 s (1,020 irreducible k-points) on 4 vCPUs (AMD EPYC), summing to 44 s.", "Together these used 4.9 vCPU-hours."]}}